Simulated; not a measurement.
{"formula": "Zr3Sn2Se8", "space_group": "C2/m", "property": "point defect", "of": {"defect": "Sn on Se's site", "site": ["Se", "4i", 0.1093, 0, 0.3982]}, "method": {"name": "r²SCAN+rVV10 supercell at one k-point, searched from several starting structures in PBEsol, corrected for its size, and set against HSE06's band edges", "program": "VASP 6.6.1, with our DFT code for the band edges and the permittivity, and pydefect 0.10.1 for the correction"}, "notes": ["Charges from +4 to −2 were calculated, in a supercell of 52 atoms whose images lie 10.2 Å apart. There, at one mean-value k-point, away from Γ, VASP relaxed 25 defect structures with PBEsol, and then, with r²SCAN+rVV10, the best at each charge that the defect held. A relaxation stops, often at its first step in the second functional, once it is predicted to gain under 4 meV more in the first or 8 meV in the second, and that gain is counted. One that runs out of steps may have up to 50 meV left. The size correction (after Kumagai and Oba) uses a static permittivity of 35 to 97 by axis. Of three sites it is on the one that is lowest at a charge of −2, by 0.03 and 0.19 eV in PBEsol. Its other charges were started only there, and on another site its levels may differ."], "caution": "Some of these results are doubtful; see the notes after them.", "structure": {"cell": {"a": 14.494, "b": 7.68, "c": 6.749, "beta": 107.25}, "sites": [["Zr", "2a", 0, 0, 0], ["Zr", "4h", 0, 0.2623, 0.5], ["Sn", "4i", 0.2513, 0, 0.8341], ["Se", "4i", 0.1093, 0, 0.3982], ["Se", "4i", 0.3835, 0, 0.5614], ["Se", "8j", 0.1119, 0.2426, 0.9013]], "relaxed_in": "r²SCAN+rVV10", "starting_structure": "a calculated one from the Alexandria database"}, "values": {"host_band_gap_eV": 0.9, "stable_charges": [4, 3, 1, 0, -2], "further_charges_may_be_stable": true, "transition_levels": [{"charges": "+4/+3", "above_valence_band_eV": 0.13, "below_conduction_band_eV": 0.77}, {"charges": "+3/+1", "above_valence_band_eV": 0.39, "below_conduction_band_eV": 0.51}, {"charges": "+1/0", "above_valence_band_eV": 0.47, "below_conduction_band_eV": 0.43}, {"charges": "0/-2", "above_valence_band_eV": 0.53, "below_conduction_band_eV": 0.37}], "formation_energy_with_fermi_level_at_valence_band_top_eV": {"+4": 1.15, "+3": 1.28, "+2": 1.69, "+1": 2.06, "0": 2.53, "-1": 3.08, "-2": 3.58}, "formation_energy_with_fermi_level_in_mid_gap_eV": 2.51, "growth_for_these_energies": {"favours_the_defect": "most", "chemical_potentials_from_elements_at_0_K_eV": {"Sn": 0.0, "Se": -0.97}, "in_equilibrium_with": ["the phases into which the crystal would decompose, in its place", "elemental Sn", "solid ZrSe₂ from the Materials Project", "solid ZrSnSe₃ (structure by analogy)"]}, "opposite_growth": {"chemical_potentials_from_elements_at_0_K_eV": {"Sn": -0.6, "Se": -0.36}, "in_equilibrium_with": ["the phases into which the crystal would decompose, in its place", "solid ZrSe₂ from the Materials Project", "solid ZrSnSe₃ (structure by analogy)", "solid SnSe₂ from the Materials Project"], "adds_to_formation_energy_eV": 1.21}, "unpaired_electrons": {"+4": 0, "+3": 1, "+1": 1, "0": null, "-2": 0}, "capture_of_a_carrier": {"charge_before": 0, "captures": "hole", "zero_phonon_line_eV": 0.47, "relaxation_energy_eV": 0.32, "mean_phonon_energy_meV": 16, "huang_rhys_factor": 20.3, "classical_barrier_to_nonradiative_capture_eV": 0.02, "emission_peak_if_radiative_eV": null, "emission_width_at_300_K_eV": null}}, "ground_state": {"method": "r²SCAN+rVV10", "program": "our DFT code", "energy_above_hull_meV_per_atom": 82, "magnetic_order": "none"}, "notes_on_the_results": {"notes": ["Aligned by the mean electrostatic potential, HSE06's valence-band top lies 0.14 eV below r²SCAN+rVV10's, and its conduction-band bottom 0.17 eV above r²SCAN+rVV10's, whose gap is 0.59 eV with the supercell's settings. These values leave out spin–orbit coupling, which hardly changes the ground state's gap. Unless it is said below, a deep level stays put while those edges move, so its depth changes by that edge's shift.", "The level (+3/+1) takes more than one electron at once, but there the charge +2 lies 0.03 eV higher, so near that a negative U isn't shown. The level (0/−2) takes more than one electron at once, but there the charge −1 lies 0.03 eV higher, so near that a negative U isn't shown.", "At a charge of −2, it has 3 Zr at 2.78 to 2.94 Å, 1 Sn at 2.90 Å and 1 Se at 3.36 Å, where Se had 3 Zr at 2.68 to 2.77 Å and 1 Sn at 3.05 Å, and lies 0.5 Å off the site. At a charge of 0, with two unpaired electrons and 39% of the atoms' spin on one Sn, it has 1 Sn at 2.94 Å, 3 Zr at 2.99 to 3.16 Å and 1 Se at 3.19 Å, where Se had 3 Zr at 2.68 to 2.77 Å and 1 Sn at 3.05 Å, and lies 0.5 Å off the site. At a charge of +1, with one unpaired electron and 45% of the atoms' spin on one Sn, it has 1 Se at 2.82 Å, 1 Sn at 2.96 Å and 3 Zr at 3.10 to 3.32 Å, where Se had 3 Zr at 2.68 to 2.77 Å and 1 Sn at 3.05 Å, and lies 0.7 Å off the site. At a charge of +3, with one unpaired electron and 37% of the atoms' spin on one Sn, it has 3 Se at 2.80 to 3.10 Å, 1 Sn at 3.28 Å and 1 Zr at 3.39 Å, where Se had 3 Zr at 2.68 to 2.77 Å and 1 Sn at 3.05 Å (of which 2 Zr are now 3.44 to 4.82 Å away and 1 Sn is now 3.52 Å away), and lies 1.7 Å off the site. At a charge of +4, it has 3 Se at 2.78 to 2.89 Å, 1 Zr at 3.30 Å and 1 Sn at 3.37 Å, where Se had 3 Zr at 2.68 to 2.77 Å and 1 Sn at 3.05 Å (of which 2 Zr are now 3.42 to 4.47 Å away), and lies 1.3 Å off the site.", "At a charge of +2 it or the atoms near it can rearrange, but the best such structure that was found misses being stable by 0.03 eV where it comes nearest: it has 2 Se at 2.73 to 2.90 Å, 2 Zr at 3.00 Å and 1 Sn at 3.11 Å, where Se had 3 Zr at 2.68 to 2.77 Å and 1 Sn at 3.05 Å (of which 1 Zr is now 3.94 Å away), and lies 1.0 Å off the site, and one Zr atom has moved 0.8 Å away from the defect's site.", "These energies put the crystal 82 meV per atom above its competing phases of other formulas, so it is taken as level with them, which narrows the chemical potentials' range or fixes them.", "At a charge of 0 the defect can capture a hole from the valence-band top, which frees 0.47 eV. The atoms then move, by 4.0 amu^½ Å in mass-weighted distance, and give 0.32 eV to phonons, so the emission peaks at 0.16 eV. Of that relaxation, 0.08 eV is the correction for the cell's size, mostly for the ions' polarisation beyond it. The motion and its forces are only those within the cell. By the forces that set off that motion, the phonons' mean energy is 16 meV, and so the Huang–Rhys factor is 20. That makes the band 0.17 eV wide at half its height in the cold, and 0.31 eV at 300 K. The two states' parabolas cross 0.02 eV up, which is the classical barrier to capture without light. Any error in HSE06's gap passes into these energies. Stiff modes rule the phonons' mean energy, so the Huang–Rhys factor is a lower bound. By these energies so much of what the capture frees goes to phonons that it would hardly give light, so its peak and width are only for information. In our tests in GaN, this method's emission peaks were 0.15 to 0.9 eV too low.", "The spin isn't settled, since with no unpaired electrons the charge of 0 lies only about 0.11 eV higher than with two. That near the valence-band top, and at so high a charge, (+4/+3) may not lie in the gap at all, given the error of the correction for the cell's size.", "No growth is in equilibrium with so unstable a crystal. Its own atoms' chemical potentials are on average 0.08 eV higher than those that are used, and one element's may be many times that, which would shift the formation energies, but not the levels.", "The level (+4/+3) lies inside r²SCAN's own valence band, and would leave the gap if it moved with that edge to HSE06's. No charge more positive than +4 was calculated, though it may reach one, so a level may be missing, and the formation energy too high. Each charge's spin was chosen at a k-point that splits degenerate levels, and in PBEsol unless another came close there, so a higher one may be the true one. Only the nearest neighbours are listed, so longer bonds may be left out.", "The remaining notes are on the crystal's structure and ground state.", "At its size, the gap in r²SCAN+rVV10 is typically 20 to 40% too narrow, by our tests, and can be under half the real one."], "on_the_method": {"known_error": "This sort of defect wasn't checked systematically, but donors' levels deeper than 0.1 eV were 0.4 eV from measured ones on average, and anion vacancies' 0.6 eV; formation energies were 0.5 eV off for Schottky and Frenkel pairs, nearly all in halides, and a like calculation of neutral oxygen vacancies was 0.8 eV off."}}, "run_times": {"this_property": ["Our DFT code, r²SCAN single point, 2 runs (13 atoms): 13 s (30 k-points) and 20 s (120 k-points) on 4 vCPUs (Intel Xeon).", "Our DFT code, r²SCAN single point with band energies, 2 runs (13 atoms, 72 k-points): 12 s (bands at 37 k-points) and 16 s (bands at 117 k-points) on 16 vCPUs (AMD EPYC).", "Our DFT code, r²SCAN single point with band energies, 2 runs (13 atoms): 17 s (60 k-points, bands at 4 k-points) and 19 s (72 k-points, bands at 17 k-points) on 4 vCPUs.", "Our DFT code, HSE06 single point with band energies (13 atoms, 48 k-points, bands at 3 k-points): 7.1 min on 16 vCPUs (Intel Xeon).", "Our DFT code, r²SCAN DFPT Γ-point phonons, permittivity and Born charges with their ground state (13 atoms, 72 k-points, 252-point k-mesh for the density and further k-points of its own for the field's response): 5.4 min on 16 vCPUs (Intel Xeon).", "pydefect, finite-size charge corrections, 30 runs: 2 to 3 s each on 4 vCPUs, summing to 67 s.", "Its runs, timed or not, include those on the perfect crystal, and any on an element, but not those behind its hull of competing phases."]}}